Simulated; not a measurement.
{"formula": "ZnMoO4", "space_group": "P2/c", "property": "orbital make-up of the electronic states", "method": {"name": "r²SCAN, with Löwdin's projections of the states", "program": "our DFT code", "known_error": "In our tests on 61 crystals, our DFT code and VASP agreed within 0.05 eV on a centre and 1 point on a share nine times in ten, but another choice of orbitals often changes a share by 10 to 60% of itself, and typically moves a centre by 0.1 eV, or by 0.3 for an early metal's d and 0.7 for a metal's p."}, "notes": ["Our DFT code projects the states on free atoms' orbitals, made orthogonal by Löwdin's method, and our own script averages over energy, so counts and shares are approximate.", "A shell's centre is the mean energy of the middle 80% of its filled states, over all its element's atoms, and its marks are the means around their 10% and 90% points. Its count includes its share of the bonds, so a formally empty shell has one too.", "What a shell has below the lowest energy that is counted, as in the 2s bands of N, O and F, is left out, so its count can be short.", "In our tests against measurement (in arXiv:1505.05245 and arXiv:2007.11150), r²SCAN put the d states of Zn and Cd 1.6 to 3.2 eV too high.", "Energies are from the valence-band top, and states are counted down to −12 eV, or −17 for Zn 3d. A shell may have gaps between its marks, so its centre is a mean and needn't be a level. Weight in a distant band can pull a mark far out, and the centre too.", "The shares of the highest filled and the lowest empty state are means over any states that are degenerate with them. Those within 0.3 eV can differ, since a flatter band nearby can outweigh that state.", "The rest of the states lies in shells that aren't named, such as most elements' outer s, or in no orbital, as between the atoms. Most metals' empty p shells aren't projected on, so their neighbours' counts and shares take in part of that weight.", "The remaining notes are on the crystal's structure and ground state.", "The gap in r²SCAN is typically 20 to 30% too narrow, by our tests."], "structure": {"cell": {"a": 4.677, "b": 5.742, "c": 4.869, "beta": 90.13}, "sites": [["Zn", "2e", 0, 0.1873, 0.25], ["Mo", "2f", 0.5, 0.6898, 0.25], ["O", "4g", 0.2444, 0.1232, 0.5942], ["O", "4g", 0.2825, 0.3946, 0.0598]], "relaxed_in": "r²SCAN", "starting_structure": "a calculated one from the Materials Project"}, "values": {"filled_shells": {"Zn 3d": {"electrons_per_atom": 9.9, "centre_eV": -4.19, "lower_mark_eV": -5.4, "upper_mark_eV": -2.1}, "Mo 4d": {"electrons_per_atom": 3.3, "centre_eV": -4.2, "lower_mark_eV": -5.9, "upper_mark_eV": -1.9}, "O 2p": {"electrons_per_atom": 4.9, "centre_eV": -2.62, "lower_mark_eV": -5.5, "upper_mark_eV": -0.5}}, "shares_within_0.3_eV_of_the_valence_band_top_percent": {"O 2p": 88, "Zn 3d": 9, "Mo 4d": 1, "the rest": 2}, "shares_within_0.3_eV_of_the_conduction_band_bottom_percent": {"Mo 4d": 66, "O 2p": 21, "the rest": 12}, "shares_of_the_highest_filled_state_percent": {"O 2p": 87, "Zn 3d": 11, "Mo 4d": 1, "the rest": 2}, "shares_of_the_lowest_empty_state_percent": {"Mo 4d": 69, "O 2p": 18, "the rest": 13}}, "ground_state": {"method": "r²SCAN", "program": "our DFT code", "energy_above_hull_meV_per_atom": 0, "magnetic_order": "none"}, "run_times": {"this_property": ["Our DFT code, r²SCAN single point with density of states (12 atoms, 150 k-points, 1,440-point k-mesh for the density of states): 27 s on 16 vCPUs (Intel Xeon)."]}}